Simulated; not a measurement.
{"formula": "C17H18OS2", "space_group": "Iba2", "property": "orbital make-up of the electronic states", "method": {"name": "r²SCAN+rVV10, with Löwdin's projections of the states", "program": "our DFT code", "known_error": "In our tests on 61 crystals, our DFT code and VASP agreed within 0.05 eV on a centre and 1 point on a share nine times in ten, but another choice of orbitals often changes a share by 10 to 60% of itself, and typically moves a centre by 0.1 eV, or by 0.3 for an early metal's d and 0.7 for a metal's p."}, "notes": ["Our DFT code projects the states on free atoms' orbitals, made orthogonal by Löwdin's method, and our own script averages over energy, so counts and shares are approximate.", "A shell's centre is the mean energy of the middle 80% of its filled states, over all its element's atoms, and its marks are the means around their 10% and 90% points. Its count includes its share of the bonds, so a formally empty shell has one too.", "What a shell has below the lowest energy that is counted, as in the 2s bands of N, O and F, is left out, so its count can be short.", "Energies are from the valence-band top, and states are counted down to −12 eV. A shell may have gaps between its marks, so its centre is a mean and needn't be a level. Weight in a distant band can pull a mark far out, and the centre too.", "The shares of the highest filled and the lowest empty state are means over any states that are degenerate with them. Those within 0.3 eV can differ, since a flatter band nearby can outweigh that state.", "The rest of the states lies in shells that aren't named, such as most elements' outer s, or in no orbital, as between the atoms.", "The remaining notes are on the crystal's structure and ground state.", "In a crystal of molecules, the gap in r²SCAN+rVV10 was typically 35 to 45% narrower than by G₀W₀ in our tests."], "values": {"filled_shells": {"C 2p": {"electrons_per_atom": 2.9, "centre_eV": -4.8, "lower_mark_eV": -9.2, "upper_mark_eV": -1.3}, "H 1s": {"electrons_per_atom": 0.7, "centre_eV": -5.46, "lower_mark_eV": -9.7, "upper_mark_eV": -3.1}, "O 2p": {"electrons_per_atom": 4.6, "centre_eV": -3.6, "lower_mark_eV": -7.1, "upper_mark_eV": -0.4}, "S 3p": {"electrons_per_atom": 4.0, "centre_eV": -2.24, "lower_mark_eV": -6.5, "upper_mark_eV": -0.2}}, "shares_within_0.3_eV_of_the_valence_band_top_percent": {"S 3p": 50, "O 2p": 27, "C 2p": 18, "H 1s": 2, "the rest": 3}, "shares_within_0.3_eV_of_the_conduction_band_bottom_percent": {"C 2p": 63, "O 2p": 14, "S 3p": 14, "H 1s": 1, "the rest": 8}, "shares_of_the_highest_filled_state_percent": {"S 3p": 48, "O 2p": 29, "C 2p": 18, "H 1s": 1, "the rest": 3}, "shares_of_the_lowest_empty_state_percent": {"C 2p": 60, "S 3p": 15, "O 2p": 15, "H 1s": 2, "the rest": 8}}, "structure": {"cell": {"a": 8.242, "b": 18.806, "c": 9.752}, "sites": [["C", "4a", 0, 0, 0], ["C", "8c", 0.0258, 0.0676, 0.0803], ["C", "8c", 0.0727, 0.4029, 0.7712], ["C", "8c", 0.0817, 0.3317, 0.7331], ["C", "8c", 0.1154, 0.1248, 0.0028], ["C", "8c", 0.1478, 0.4262, 0.8907], ["C", "8c", 0.1686, 0.2838, 0.8132], ["C", "8c", 0.2329, 0.378, 0.9727], ["C", "8c", 0.2561, 0.1932, 0.4328], ["H", "8c", 0.0062, 0.4402, 0.7078], ["H", "8c", 0.0216, 0.3139, 0.6403], ["H", "8c", 0.0557, 0.1363, 0.9056], ["H", "8c", 0.0802, 0.0558, 0.1798], ["H", "8c", 0.122, 0.1732, 0.0638], ["H", "8c", 0.1419, 0.4816, 0.9204], ["H", "8c", 0.1778, 0.2285, 0.7824], ["H", "8c", 0.1887, 0.2303, 0.496], ["H", "8c", 0.2391, 0.1072, 0.9797], ["O", "4a", 0, 0, 0.375], ["S", "8c", 0.182, 0.0938, 0.6309]], "relaxed_in": "r²SCAN+rVV10", "starting_structure": "a measured one from the Crystallography Open Database"}, "ground_state": {"method": "r²SCAN+rVV10", "program": "our DFT code", "energy_above_hull_meV_per_atom": 147, "magnetic_order": "none"}, "run_times": {"this_property": ["Our DFT code, r²SCAN+rVV10 single point with density of states (76 atoms, 4×4×4 k-mesh, 8×8×8 k-mesh for the density of states): 4.6 min on 16 vCPUs (AMD EPYC)."]}}